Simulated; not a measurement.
{"formula": "(C4H6O6)(C4H4N2)", "space_group": "P1", "property": "electric field gradients and quadrupole couplings", "method": {"name": "r²SCAN+rVV10", "program": "dft", "known_error": "In our tests on 74 crystals, 83 quadrupole couplings of various elements lay typically 10% from the measured ones, and within 25% four times in five, though small ones can be far off."}, "notes": ["The gradients are for atoms at rest. Vzz is the tensor's principal value of largest size. A coupling is the size of eQVzz/h, for the isotope's tabulated quadrupole moment Q (Stone, IAEA, INDC(NDS)-0833, 2021). A site's number counts its element's sites in the structure's order.", "Our tests had no ²H, and no ¹⁴N in a molecule. Where water or a CH₃, NH₃ or NH₄ group turns, a measured coupling is an average, and can be far smaller.", "The remaining notes are on the crystal's structure and ground state.", "In a crystal of molecules, the gap in r²SCAN+rVV10 was typically 35 to 45% narrower than by G₀W₀ in our tests."], "caution": "Some of these results are doubtful; see the notes after them.", "values": {"sites": {"C1": {"Vzz_1e21_V_per_m2": 3.38, "asymmetry": 0.72}, "C2": {"Vzz_1e21_V_per_m2": 3.42, "asymmetry": 0.83}, "C3": {"Vzz_1e21_V_per_m2": 2.76, "asymmetry": 0.59}, "C4": {"Vzz_1e21_V_per_m2": 3.69, "asymmetry": 0.83}, "C5": {"Vzz_1e21_V_per_m2": 3.96, "asymmetry": 0.74}, "C6": {"Vzz_1e21_V_per_m2": 3.12, "asymmetry": 0.35}, "C7": {"Vzz_1e21_V_per_m2": 3.15, "asymmetry": 0.7}, "C8": {"Vzz_1e21_V_per_m2": 3.35, "asymmetry": 0.8}, "H1": {"Vzz_1e21_V_per_m2": 2.73, "asymmetry": 0.07, "isotope": "2H", "quadrupole_coupling_size_MHz": 0.189, "highest_NQR_line_MHz": 0.145}, "H2": {"Vzz_1e21_V_per_m2": 3.37, "asymmetry": 0.18, "isotope": "2H", "quadrupole_coupling_size_MHz": 0.233, "highest_NQR_line_MHz": 0.185}, "H3": {"Vzz_1e21_V_per_m2": 2.65, "asymmetry": 0.05, "isotope": "2H", "quadrupole_coupling_size_MHz": 0.183, "highest_NQR_line_MHz": 0.14}, "H4": {"Vzz_1e21_V_per_m2": 2.54, "asymmetry": 0.04, "isotope": "2H", "quadrupole_coupling_size_MHz": 0.176, "highest_NQR_line_MHz": 0.134}, "H5": {"Vzz_1e21_V_per_m2": 1.69, "asymmetry": 0.19, "isotope": "2H", "quadrupole_coupling_size_MHz": 0.117, "highest_NQR_line_MHz": 0.093}, "H6": {"Vzz_1e21_V_per_m2": 1.61, "asymmetry": 0.21, "isotope": "2H", "quadrupole_coupling_size_MHz": 0.111, "highest_NQR_line_MHz": 0.089}, "H7": {"Vzz_1e21_V_per_m2": 2.67, "asymmetry": 0.06, "isotope": "2H", "quadrupole_coupling_size_MHz": 0.184, "highest_NQR_line_MHz": 0.141}, "H8": {"Vzz_1e21_V_per_m2": 3.33, "asymmetry": 0.16, "isotope": "2H", "quadrupole_coupling_size_MHz": 0.23, "highest_NQR_line_MHz": 0.182}, "H9": {"Vzz_1e21_V_per_m2": 2.74, "asymmetry": 0.08, "isotope": "2H", "quadrupole_coupling_size_MHz": 0.19, "highest_NQR_line_MHz": 0.146}, "H10": {"Vzz_1e21_V_per_m2": 2.78, "asymmetry": 0.05, "isotope": "2H", "quadrupole_coupling_size_MHz": 0.192, "highest_NQR_line_MHz": 0.146}, "O1": {"Vzz_1e21_V_per_m2": 16.5, "asymmetry": 0.99, "isotope": "17O", "quadrupole_coupling_size_MHz": 10.2, "highest_NQR_line_MHz": 2.71}, "O2": {"Vzz_1e21_V_per_m2": 11.8, "asymmetry": 0.13, "isotope": "17O", "quadrupole_coupling_size_MHz": 7.32, "highest_NQR_line_MHz": 2.19}, "O3": {"Vzz_1e21_V_per_m2": -14.5, "asymmetry": 0.05, "isotope": "17O", "quadrupole_coupling_size_MHz": 8.95, "highest_NQR_line_MHz": 2.68}, "O4": {"Vzz_1e21_V_per_m2": 11.9, "asymmetry": 0.03, "isotope": "17O", "quadrupole_coupling_size_MHz": 7.35, "highest_NQR_line_MHz": 2.2}, "O5": {"Vzz_1e21_V_per_m2": -14.2, "asymmetry": 0.25, "isotope": "17O", "quadrupole_coupling_size_MHz": 8.76, "highest_NQR_line_MHz": 2.6}, "O6": {"Vzz_1e21_V_per_m2": -16.3, "asymmetry": 0.94, "isotope": "17O", "quadrupole_coupling_size_MHz": 10.1, "highest_NQR_line_MHz": 2.7}, "N1": {"Vzz_1e21_V_per_m2": -8.8, "asymmetry": 0.45, "Vzz_axis": "at 59° to its shortest bond (to C)", "isotope": "14N", "quadrupole_coupling_size_MHz": 4.35, "highest_NQR_line_MHz": 3.75}, "N2": {"Vzz_1e21_V_per_m2": -8.79, "asymmetry": 0.46, "Vzz_axis": "at 59° to its shortest bond (to C)", "isotope": "14N", "quadrupole_coupling_size_MHz": 4.35, "highest_NQR_line_MHz": 3.76}}}, "structure": {"cell": {"a": 4.815, "b": 5.304, "c": 9.377, "alpha": 93.84, "beta": 104.36, "gamma": 96.78}, "sites": [["C", "1a", 0, 0, 0], ["C", "1a", 0.0658, 0.7427, 0.1892], ["C", "1a", 0.3297, 0.3497, 0.5664], ["C", "1a", 0.4354, 0.6485, 0.7988], ["C", "1a", 0.4906, 0.2261, 0.4665], ["C", "1a", 0.5702, 0.494, 0.6984], ["C", "1a", 0.8269, 0.1337, 0.0669], ["C", "1a", 0.8956, 0.8785, 0.2562], ["H", "1a", 0.0446, 0.0458, 0.8962], ["H", "1a", 0.0159, 0.5557, 0.5476], ["H", "1a", 0.1641, 0.5864, 0.2403], ["H", "1a", 0.2081, 0.1956, 0.608], ["H", "1a", 0.2557, 0.6309, 0.9607], ["H", "1a", 0.5841, 0.2155, 0.2794], ["H", "1a", 0.6829, 0.3508, 0.7586], ["H", "1a", 0.6885, 0.8076, 0.6148], ["H", "1a", 0.722, 0.287, 0.0159], ["H", "1a", 0.8534, 0.8335, 0.3604], ["O", "1a", 0.1511, 0.5135, 0.4898], ["O", "1a", 0.3399, 0.5129, 0.8945], ["O", "1a", 0.4203, 0.874, 0.7894], ["O", "1a", 0.4546, 0.3054, 0.3347], ["O", "1a", 0.6512, 0.0698, 0.511], ["O", "1a", 0.773, 0.6557, 0.6492], ["N", "1a", 0.1139, 0.8029, 0.0603], ["N", "1a", 0.7748, 0.0717, 0.1939]], "relaxed_in": "r²SCAN+rVV10", "starting_structure": "a measured one from the Crystallography Open Database"}, "ground_state": {"method": "r²SCAN+rVV10", "program": "dft", "energy_above_hull_meV_per_atom": 233, "magnetic_order": "none"}, "notes_on_the_results": {"notes": ["By Löwdin's projections, N1's p orbital along the axis of Vzz holds 1.55 electrons, and the two across it 1.16 each on average; N2's p orbital along the axis of Vzz holds 1.54 electrons, and the two across it 1.15 each on average. These counts move charge from anions to cations, so they compare only between sites with like neighbours, and to about 0.03 electron. In our tests such counts followed large changes of a gradient, but not always those of about 10%.", "Where the asymmetry is near 1, Vzz's sign and axis say little.", "The remaining notes are on the crystal's structure and ground state.", "Its volume ends 8% smaller than in the measured structure from which it began. The calculation leaves out thermal and zero-point expansion.", "Another structure of this formula, a measured one (COD 2015322) in space group P2_1/c, made of separate C₄H₅O₃N molecules, lies 16 meV per atom below the crystal."]}, "run_times": {"this_property": ["r²SCAN+rVV10 single point with electric field gradients (26 atoms, 196 k-points): 18 s on 16 vCPUs (Intel Xeon).", "r²SCAN+rVV10 single point (26 atoms, 196 k-points): 13 s on 16 vCPUs (AMD EPYC).", "Together these used 8.3 vCPU-minutes."]}}